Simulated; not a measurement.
{"formula": "NbVIr2", "space_group": "P4/mmm", "property": "orbital make-up of the electronic states", "method": {"name": "r²SCAN, with Löwdin's projections of the states", "program": "our DFT code", "known_error": "In our tests on 61 crystals, our DFT code and VASP agreed within 0.05 eV on a centre and 1 point on a share nine times in ten, but another choice of orbitals often changes a share by 10 to 60% of itself, and typically moves a centre by 0.1 eV, or by 0.3 for an early metal's d and 0.7 for a metal's p."}, "notes": ["Our DFT code projects the states on free atoms' orbitals, made orthogonal by Löwdin's method, and our own script averages over energy, so counts and shares are approximate.", "A shell's centre is the mean energy of the middle 80% of its filled states, over all its element's atoms, and its marks are the means around their 10% and 90% points. Its count includes its share of the bonds, so a formally empty shell has one too.", "Energies are from the Fermi level, and states are counted down to −12 eV, or −17 for Nb 4d and V 3d. A shell may have gaps between its marks, so its centre is a mean and needn't be a level. Weight in a distant band can pull a mark far out, and the centre too.", "Densities of states are of both spins, and are converged to about 5%, except beside narrow peaks and in dips. Those at the Fermi level are averaged over about 0.1 eV, so beside a steep edge they take in its tail.", "The rest of the states lies in shells that aren't named, such as most elements' outer s, or in no orbital, as between the atoms. Most metals' empty p shells aren't projected on, so their neighbours' counts and shares take in part of that weight.", "These states are calculated without spin–orbit coupling, which would split Ir 5d.", "The remaining notes are on the crystal's structure and ground state.", "r²SCAN can give a metal moments that are too large, or that the real one lacks, and can choose the wrong order."], "caution": "The crystal's structure or ground state is in some doubt; see the notes after the results.", "values": {"filled_shells": {"Nb 4d": {"electrons_per_atom": 4.2, "centre_eV": -2.72, "lower_mark_eV": -5.6, "upper_mark_eV": -0.6}, "V 3d": {"electrons_per_atom": 3.8, "centre_eV": -2.6, "lower_mark_eV": -5.5, "upper_mark_eV": -0.4}, "Ir 5d": {"electrons_per_atom": 7.9, "centre_eV": -3.57, "lower_mark_eV": -5.5, "upper_mark_eV": -1.3}}, "states_at_the_fermi_level_per_eV_per_atom": 0.52, "mean_states_per_eV_per_atom_in_ranges_from_the_fermi_level": {"−1.5 to 0 eV": 0.87, "−0.3 to 0 eV": 0.58, "0 to 0.3 eV": 0.53, "0 to 1.5 eV": 0.97}, "shares_at_the_fermi_level_percent": {"V 3d": 36, "Nb 4d": 29, "Ir 5d": 24, "the rest": 12}, "states_at_the_fermi_level_per_eV_per_atom_of_its_element": {"Nb 4d": 0.6, "V 3d": 0.75, "Ir 5d": 0.25}}, "structure": {"cell": {"a": 2.827, "c": 7.396}, "sites": [["Nb", "1a", 0, 0, 0], ["V", "1b", 0, 0, 0.5], ["Ir", "2h", 0.5, 0.5, 0.2736]], "relaxed_in": "r²SCAN", "starting_structure": "a calculated one from the Alexandria database"}, "ground_state": {"method": "r²SCAN", "program": "our DFT code", "energy_above_hull_meV_per_atom": 8, "magnetic_order": "antiferromagnetic"}, "notes_on_the_results": {"notes": ["Within 1.5 eV of the Fermi level the density of states, per eV and atom and averaged over about 0.1 eV, is highest (1.59) at +1.45 eV. Within 1.5 eV of the Fermi level it is lowest (0.51) at +0.15 eV.", "The remaining notes are on the crystal's structure and ground state.", "In its magnetic order, a distortion shifts atoms by up to 0.04 Å, which is averaged out in the structure that is given."]}, "run_times": {"this_property": ["Our DFT code, r²SCAN single point with density of states (16 atoms, 260 k-points, 1,242-point k-mesh for the density of states, spin-polarised): 80 s on 16 vCPUs (AMD EPYC)."]}}